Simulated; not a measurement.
{"formula": "MgMnAs2O7", "space_group": "P2_1/c", "property": "band gap", "method": {"name": "HSE06, without phonons or spin–orbit coupling", "program": "dft", "known_error": "In our tests on eight chalcogenides of divalent manganese, HSE06 missed the measured gap by 0.3 eV on average, and was about 1 eV too narrow in the one oxide."}, "notes": ["Excitations within a partly filled d shell can absorb light far below this gap.", "Coordinates of k are in the reciprocal axes of the conventional cell.", "The remaining notes are on the crystal's structure and ground state.", "r²SCAN+U can choose the wrong magnetic order, or give one to a crystal that really has none."], "caution": "The crystal's structure or ground state is in some doubt; see the notes after the results.", "values": {"band_gap_eV": 3.65, "gap_type": "indirect, but nearly direct", "valence_top_at": "zone-boundary point k = (0.5, 0, 0)", "conduction_bottom_at": "Γ", "least_direct_gap_eV": 3.67, "least_direct_gap_at": "Γ", "sizes_of_the_largest_moments_within_atomic_spheres_μB": {"Mn": 4.22}}, "structure": {"cell": {"a": 7.269, "b": 8.67, "c": 9.561, "beta": 116.76}, "sites": [["Mg", "4e", 0.2413, 0.0632, 0.122], ["Mn", "4e", 0.2588, 0.0556, 0.6254], ["As", "4e", 0.0226, 0.7387, 0.7151], ["As", "4e", 0.4793, 0.7449, 0.0393], ["O", "4e", 0.0048, 0.5814, 0.6087], ["O", "4e", 0.1462, 0.2472, 0.71], ["O", "4e", 0.0355, 0.5985, 0.126], ["O", "4e", 0.2486, 0.6963, 0.8808], ["O", "4e", 0.3561, 0.2539, 0.5393], ["O", "4e", 0.4571, 0.5921, 0.6226], ["O", "4e", 0.4933, 0.0876, 0.3507]], "relaxed_in": "r²SCAN+U (U = 1.7 eV on Mn)", "starting_structure": "a calculated one from the Materials Project"}, "ground_state": {"method": "r²SCAN+U", "program": "dft", "energy_above_hull_meV_per_atom": 0, "band_gap_eV": 2.58, "magnetic_order": "antiferromagnetic"}, "notes_on_the_results": {"notes": ["The remaining notes are on the crystal's structure and ground state.", "The crystal's relaxation moved far from the starting structure."]}, "run_times": {"this_property": ["HSE06 single point with band energies (44 atoms, 20 k-points, bands at 7 k-points, spin-polarised): 88 s on 32 vCPUs (AMD EPYC)."]}}